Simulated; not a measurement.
{"formula": "KUO3", "space_group": "Pm-3m", "property": "vacancy", "of": {"defect": "U vacancy", "charge": 0}, "method": {"name": "r²SCAN+U (U = 1 eV on uranium) supercell, relaxed in a fixed cell", "program": "dft"}, "notes": ["It is in an antiferromagnetic supercell of 60 atoms that repeats every 10.6 Å.", "With a U, the energy of elemental U has a shift that is fitted to measured formation enthalpies.", "In the compound the chemical potential of U is at most its element's, and wherever it is lower, the vacancy costs less by as much.", "Only the neutral defect was calculated, though in a crystal with a gap a charged one may cost less.", "The values leave out spin–orbit coupling.", "The remaining notes are on the crystal's structure and ground state.", "The ground state's moments on uranium are the spins alone, without the orbital moments that spin–orbit coupling brings. The real moments on uranium, and their order, may be quite different, or they may vanish.", "In our tests on UO₂, CeO₂ and CeF₃, the gap in r²SCAN+U was about 1 to 3 eV too narrow (against the measured gaps in Chen and Kaltsoyannis, J. Phys. Chem. C 126, 11426, 2022; Lukens et al., Chemical Science, 2023; and Itoh et al., Journal of Luminescence, 2009).", "With spin–orbit coupling a gap in r²SCAN+U is usually too narrow, so it needn't be nearer the real one than the gap without.", "r²SCAN+U can choose the wrong magnetic order, or give one to a crystal that really has none."], "structure": {"cell": {"a": 4.308}, "sites": [["K", "1a", 0, 0, 0], ["U", "1b", 0.5, 0.5, 0.5], ["O", "3c", 0, 0.5, 0.5]], "relaxed_in": "r²SCAN+U (U = 1 eV on uranium)", "starting_structure": "a calculated one from the Materials Project"}, "values": {"formation_energy_with_its_atom_put_in_its_element_eV": 10.38, "element_as": "uranium's fitted energy", "change_of_net_moment_muB": 4.0}, "ground_state": {"method": "r²SCAN+U", "program": "dft", "energy_above_hull_meV_per_atom": 0, "magnetic_order": "antiferromagnetic"}, "notes_on_the_results": {"notes": ["Relaxing moves the nearest atoms: 6 O by 0.33 Å outwards on average.", "The crystal's gap in r²SCAN+U is 2.45 eV, and the vacancy leaves 1.0 electrons in it, about 0.4 eV above the valence band, and 32.0 empty states in it, about 1.9 eV above the valence band (from 1.5 to 2.2 eV in this cell). Further empty levels lie down to about 0.3 eV under the conduction band, and further filled levels lie up to about 0.1 eV above the valence band.", "If uranium's charge in the crystal is +5, as was assumed, its vacancy leaves five holes. A U can hold them on single atoms, so relaxations were started with them on chosen atoms, and with none chosen. In the lowest, they go mainly to 5 uranium at 4.3 Å from the empty site. The moment within those atoms' spheres is 0.0 μB, against 0.9 in the crystal. Of the three starts, two ended in that state. The start with none chosen ended with them partly on 6 uranium at 4.3 Å, 0.43 eV higher. No start put a lone hole on a single anion. Other placements may be lower.", "A learned potential (PET-OMat) gave DFT its first guess, and found no other low minimum by pushing the atoms around this vacancy. Three further starting structures for DFT had a new bond or two between the vacancy's anions, or one anion moved into the empty site. Those gave no clearly lower form. Also relaxed: the same site from a starting structure with bonded anions, 3.51 eV higher (its largest move is O's 0.99 Å, its shortest new contact is O–O at 1.46 Å and its highest filled level lies about 0.5 eV above the valence band); the same site from a starting structure with bonded anions, 7.05 eV higher (its largest move is O's 0.99 Å, its shortest new contact is O–O at 1.46 Å and its highest filled level lies about 0.5 eV above the valence band)."]}, "run_times": {"this_property": ["The learned potential PET-OMat, relaxations of a supercell with a vacancy (59 atoms, 1 defect position): 86 s on 16 vCPUs (AMD EPYC).", "r²SCAN+U relaxation in a fixed cell, 12 runs (6 k-points, spin-polarised): from 5.5 min (60 atoms, 5 steps) to 33 min (59 atoms, 20 steps) on 16 vCPUs, summing to 2.6 h.", "r²SCAN+U single point, 2 runs (10 atoms, spin-polarised): 15 s (36 k-points) and 33 s (162 k-points) on 4 vCPUs (AMD EPYC).", "r²SCAN+U single point, 3 runs (3×3×3 k-mesh, spin-polarised): from 6.6 min (59 atoms) to 7.3 min (60 atoms) on 16 vCPUs (AMD EPYC), summing to 21 min.", "r²SCAN+U relaxation in a fixed cell, with its SCF unconverged (59 atoms, 6 k-points, spin-polarised, 5 steps): 17 min on 16 vCPUs (Intel Xeon).", "Together these used 53 vCPU-hours.", "Its runs, timed or not, include those on the perfect crystal, but not any shared ones behind its element's energy."]}}